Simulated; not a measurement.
{"formula": "FeCo4Pt3", "space_group": "Immm", "property": "relaxed structure and formation energy", "method": {"name": "r²SCAN", "program": "dft", "known_error": "On magnetic metals in our tests, it missed measured formation enthalpies by 0.08 eV per atom and volumes by 2% on average. Its competing phases and elements may have used any of our builds. Put on one zero, their energies agreed within 0.13 meV per atom in nine of ten, but about one magnetic run in fifty ended in another state."}, "notes": ["A learned potential took the relaxation's first steps, and DFT finished it. No distortion of lower symmetry was looked for, except any that an order of spins or orbitals brings, so the crystal may be unstable against one.", "The values with spin–orbit coupling rest on a further run, with no atom moved and the spins started along c. All the others leave it out.", "The hull is built from a list of measured and predicted phases of these elements, in the same method. Most of those were relaxed by a learned potential and then loosely by DFT, which in a few left the potential's cell as it was.", "In our tests the cohesive energies of 22 transition metals missed by 0.4 eV per atom on average, and a compound carries its elements' errors in proportion.", "The states at the Fermi level are averaged over about 0.1 eV.", "A label such as Co1 counts that element's sites, in the structure's order.", "The formation energy is relative to ferromagnetic bcc Fe, ferromagnetic fcc Co (lower in r²SCAN than its usual form) and fcc Pt.", "Our list of phases has no other structure of this formula, so none was compared.", "r²SCAN puts the magnetic metals Cr, Fe and Co too low in energy beside many of their compounds, so one that has been made can seem unstable, most of all where that element is among its competing phases. In our tests, the formation energies of CoSb, Co₂P, Zr₂Co, HfCo₂, FeGe, FeSi and Cr₃Si lay about 0.1 to 0.2 eV per atom above measured ones, but those of Pt's alloys with Cr or Fe (CrPt₃, FePt, FePt₃ and Fe₃Pt) lay about as far below.", "r²SCAN can give a metal moments that are too large, or that the real one lacks, and can choose the wrong order."], "structure": {"cell": {"a": 3.683, "b": 3.802, "c": 14.714}, "sites": [["Fe", "2a", 0, 0, 0], ["Co", "4i", 0, 0, 0.2513], ["Co", "4j", 0.5, 0, 0.3651], ["Pt", "2c", 0.5, 0.5, 0], ["Pt", "4j", 0.5, 0, 0.1301]], "relaxed_in": "r²SCAN", "before_relaxation": {"source": "a calculated one from the Alexandria database", "space_group": "Immm", "cell": {"a": 3.702, "b": 3.805, "c": 14.846}, "sites": [["Fe", "2a", 0, 0, 0], ["Co", "4i", 0, 0, 0.2515], ["Co", "4j", 0.5, 0, 0.3659], ["Pt", "2c", 0.5, 0.5, 0], ["Pt", "4j", 0.5, 0, 0.1304]]}}, "values": {"formation_energy_eV_per_atom": -0.163, "energy_above_hull_meV_per_atom": 42, "cohesive_energy_eV_per_atom": 5.24, "band_gap_eV": 0.0, "states_at_fermi_level_per_eV_per_atom": 0.64, "unenhanced_sommerfeld_coefficient_mJ_per_K2_per_mol_of_atoms": 1.51, "density_g_per_cm3": 14.13, "volume_Å3_per_atom": 12.88, "magnetic_order": "ferromagnetic", "kind_of_order_is_decided_in_this_method": true, "net_moment_μB_per_formula_unit": 11.99, "formation_energy_with_spin_orbit_eV_per_atom": -0.153, "band_gap_with_spin_orbit_eV": 0.0, "states_at_fermi_level_with_spin_orbit_per_eV_per_atom": 0.67, "dimensions_of_bonding": 3, "is_polar": false, "nearest_neighbours_Å": {"Co–Co": 2.49, "Co–Pt": 2.56, "Fe–Pt": 2.65}, "neighbours": {"Fe": "8 Pt (4 at 2.65 and 4 at 2.66 Å) and 4 Co at 2.75 Å [cuboctahedron]", "Co1": "8 Co (2 at 2.49, 2 at 2.56 and 4 at 2.65 Å) and 4 Pt (2 at 2.56 and 2 at 2.58 Å) [cuboctahedron]", "Co2": "4 Co (2 at 2.49 and 2 at 2.56 Å), 6 Pt (4 at 2.65 and 2 at 2.71 Å) and 2 Fe at 2.75 Å [cuboctahedron]", "Pt1": "4 Fe at 2.65 Å, 4 Pt at 2.70 Å and 4 Co at 2.71 Å [cuboctahedron]", "Pt2": "8 Co (2 at 2.56, 2 at 2.58 and 4 at 2.65 Å), 2 Fe at 2.66 Å and 2 Pt at 2.70 Å [cuboctahedron]"}, "shortest_distances_of_other_pairs_Å": {"Fe–Fe": 3.68}, "lowest_mixture_of_other_formulas": [{"formula": "Co3Pt", "space_group": "P6_3/mmc", "share_of_atoms": 0.5, "formation_energy_eV_per_atom": -0.117, "structure_is_from": "the Materials Project"}, {"formula": "FeCoPt2", "space_group": "P4/mmm", "share_of_atoms": 0.5, "formation_energy_eV_per_atom": -0.293, "structure_is_from": "OQMD"}], "energy_above_that_mixture_meV_per_atom": 42}, "run_times": {"relaxation_and_ground_state": ["The learned potential PET-OMat, first guess at the structure, which DFT may not use (8 atoms): 13 s on 4 vCPUs (AMD EPYC).", "r²SCAN single point, 9 runs (8 atoms): from 14 s (96 k-points, spin-polarised) to 56 s (512 k-points, spin-polarised, light settings) on 4 vCPUs (AMD EPYC), summing to 4.2 min.", "r²SCAN single point, 19 runs (spin-polarised): from 16 s to 1.7 min (both of those: 16 atoms, 256 k-points, light settings) on 16 vCPUs (AMD EPYC), summing to 11 min.", "r²SCAN relaxation, 6 runs (spin-polarised): from 14 s (8 atoms, 384 k-points, 5 steps) to 56 s (16 atoms, 200 k-points, 8 steps) on 16 vCPUs (AMD EPYC), summing to 3.0 min.", "r²SCAN single point with band energies (8 atoms, 1,125 k-points, bands at 327 k-points, spin-polarised): 24 s on 16 vCPUs (AMD EPYC).", "r²SCAN single point with density of states (8 atoms, 243 k-points, 1,944-point k-mesh for the density of states, spin-polarised): 17 s on 16 vCPUs (AMD EPYC).", "r²SCAN+SOC single point with density of states (8 atoms, 243 k-points, 1,944-point k-mesh for the density of states): 42 s on 16 vCPUs (AMD EPYC).", "Together these used 4.5 vCPU-hours."]}}